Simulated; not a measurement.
{"material": "amorphous SiO₂/largely crystalline HfO₂ with an oxide layer of 75% Ca and 25% Ti", "family": "dipole layers between amorphous silica and largely crystalline hafnia", "design": {"dopant": "Ti", "codopant": "Ca", "share": 75}, "added_cations_1e14_per_cm2": {"Ca": 5.44, "Ti": 1.81}, "method": "Learned potentials made this structure. NEP89 quenched the two films, and PET-MAD relaxed them, and then, with every mass set to 25 u, melted the middle of the stack at 5000 K, held it at 3200 K for 4.5 ps, cooled it to 1400 K in 9 ps and then to 100 K, and relaxed it. r²SCAN at 500 eV (PAW, Γ point, dipole correction) then relaxed it for up to 12 steps, towards 0.12 eV/Å. Atoms tagged 0 stayed where the potentials put them, and those tagged 2 moved as one body. The undoped stacks' and crystalline oxides' values were calculated beforehand in the DFT code, with the same PAW files. A threshold shift is the vacuum step of a blank, which is the same stack with a layer of HfO₂, less this stack's.", "check_against_measurements": "This method missed its check: for six elements, differences between mean shifts were 0.32 V off, where 0.25 was allowed and predicting no change gives 0.44. That supports a large change's direction, and not its size. The other quantities are unchecked. No measured shift was compared for Ca. Measured with Ti alone, in other stacks: about +0.25 V for 1 nm of its oxide (Maeng et al., Applied Physics Letters 96, 082905, 2010).", "limits": "There is no silicon channel, gate metal or fixed charge, and the layer was put at the interface by hand. The potentials have no explicit long-range electrostatics. PET-MAD's energies favour large dipoles more than r²SCAN's do, so it probably exaggerates differences between layers. The slab's free faces can set its gap. The melt's height is fixed by an assumed volume for each oxide, which the added thickness mostly repeats.", "note": "This is one small glass. Its step scatters from glass to glass by 0.6 to 1.2 V, depending on the layer, so only the mean of many is a prediction. A state's shares are as the DFT code divides it among the atoms, and another division would give other shares.", "zero_of_the_shifts": "The blank only adds HfO₂ to HfO₂, which should shift nothing, yet its vacuum step lies 0.26 ± 0.05 V from that of the stack with no layer, for an unknown cause. So the zero of these shifts is unsure by about that much, and those from the blank were mostly more negative than the measured ones.", "threshold_shift_of_all_cells_V": {"mean": -0.563, "standard_error": 0.072, "cells": 128, "mean_from_the_stack_with_no_layer": -0.298}, "r2SCAN": {"vacuum_step_hafnia_less_silica_eV": -1.972, "slab_gap_eV": 2.621, "highest_filled_state_shares": {"Si": 0.04, "O": 0.95, "Hf": 0.0, "Ca": 0.01, "Ti": 0.0}, "lowest_empty_state_shares": {"Si": 0.0, "O": 0.19, "Hf": 0.05, "Ca": 0.01, "Ti": 0.75}, "threshold_shift_V": 0.04, "largest_force_left_eV_per_angstrom": 0.118, "dopants": {"Ca": {"effective_coordination_number": 5.13, "oxygen_bond_angstrom": 2.377, "share_of_its_oxygens_on_Si": 0.52, "share_of_its_oxygens_on_Hf": 0.52}, "Ti": {"effective_coordination_number": 4.14, "oxygen_bond_angstrom": 1.885, "share_of_its_oxygens_on_Si": 0.1, "share_of_its_oxygens_on_Hf": 0.8}}, "Si_O_Si_bridges": 42, "oxygens_on_one_Si": 12, "O_O_bonds": 0}, "structure_from_the_learned_potentials": {"cell_angstrom": [10.5, 10.5, 29.0], "elements": "Si O O O O Si Si O O O Si O Si O O Si Si O Si Si O O O O O O O Si O O Si O O O O O O O Si O Si Si O O Si O Si O O O O Si O O O O Si O O O Si O O Si O O Si O O Si Si Si O Hf Hf O O O O O O O O Hf O Hf O O O O O Hf O Hf O Hf O O O O O Hf Hf O O Hf Hf O O O O O Hf Hf O O O O Hf Hf O O O O Hf Hf O O O O Hf Hf O O Hf Hf O Hf Hf O O O Hf O Ca O O O O Ca Ca O Ti O O Ti O Ca Ca O Ca O", "tags": "000001011011011100101010101100101100001101100101011011011110000110100100221222121111112221212121122121112212111222111122122112111222222112212211111111111111111111", "positions_angstrom": [[2.89, 8.423, 5.952], [7.888, 6.806, 6.3], [8.286, 2.009, 7.278], [9.665, 8.575, 5.804], [4.387, 8.602, 5.376], [4.964, 2.117, 14.802], [6.776, 9.222, 8.833], [4.232, 3.803, 9.792], [2.308, 2.782, 11.294], [8.072, 8.752, 7.969], [9.419, 0.516, 12.562], [10.116, 5.071, 10.644], [1.938, 3.24, 7.019], [7.247, 0.085, 9.622], [0.113, 3.532, 17.908], [8.703, 5.711, 10.119], [1.843, 8.073, 8.493], [3.144, 2.26, 6.539], [9.781, 8.31, 11.322], [1.388, 6.0, 6.493], [5.987, 2.066, 10.721], [4.971, 0.527, 5.786], [9.88, 1.034, 13.986], [1.742, 9.541, 5.594], [7.518, 4.961, 10.846], [8.966, 5.626, 8.488], [8.749, 7.301, 10.621], [7.627, 2.772, 15.683], [0.643, 9.047, 7.951], [0.4, 2.81, 6.714], [0.342, 0.404, 10.046], [2.182, 4.626, 6.256], [4.24, 9.529, 10.499], [4.077, 0.755, 14.877], [7.006, 9.18, 5.541], [5.868, 2.868, 6.231], [1.496, 6.551, 8.025], [10.315, 5.756, 6.196], [2.684, 9.405, 10.863], [6.301, 8.189, 9.991], [8.16, 8.385, 6.375], [6.843, 0.706, 11.06], [4.939, 3.022, 13.476], [10.125, 0.452, 6.324], [8.85, 5.644, 6.864], [1.943, 0.158, 10.132], [0.329, 9.528, 6.414], [2.128, 8.092, 10.05], [4.987, 1.571, 8.29], [9.286, 9.35, 12.525], [2.171, 5.263, 10.885], [9.874, 1.693, 7.296], [10.199, 9.399, 10.205], [6.218, 10.023, 11.956], [2.157, 7.042, 5.516], [5.058, 7.735, 12.432], [5.45, 8.754, 11.261], [10.399, 1.112, 11.424], [0.636, 4.969, 13.121], [5.635, 9.435, 7.706], [4.702, 1.822, 6.697], [6.578, 3.609, 8.592], [3.113, 8.473, 7.568], [0.725, 5.626, 11.638], [7.996, 1.278, 12.069], [1.97, 3.516, 8.603], [2.586, 3.766, 10.105], [10.328, 1.296, 8.78], [8.047, 4.34, 6.4], [5.396, 2.777, 9.342], [7.188, 3.207, 7.122], [5.518, 9.542, 6.093], [3.501, 2.157, 21.796], [0.0, 0.686, 23.189], [1.583, 7.408, 18.349], [6.997, 2.156, 21.801], [5.246, 4.644, 23.566], [5.252, 7.085, 23.617], [5.307, 9.283, 19.595], [5.253, 9.893, 23.562], [8.092, 9.736, 17.606], [7.134, 3.562, 17.085], [8.764, 8.718, 19.897], [3.406, 10.1, 19.464], [9.076, 7.115, 15.872], [0.022, 4.751, 19.498], [10.498, 4.684, 21.609], [10.495, 7.408, 21.804], [0.006, 9.936, 21.605], [10.376, 1.085, 18.079], [1.753, 9.891, 23.56], [3.622, 8.052, 13.82], [3.498, 4.685, 21.61], [3.359, 4.922, 19.57], [10.499, 2.159, 21.803], [4.886, 7.593, 17.284], [3.153, 9.051, 17.695], [3.499, 7.406, 21.806], [8.747, 4.644, 23.565], [6.814, 7.217, 17.623], [7.003, 7.404, 21.798], [1.708, 2.17, 18.157], [8.78, 7.816, 17.685], [1.638, 6.022, 19.809], [1.753, 1.832, 23.612], [3.502, 0.686, 23.187], [5.245, 2.72, 18.001], [8.745, 7.088, 23.624], [0.186, 8.876, 17.805], [8.789, 0.844, 19.905], [8.848, 3.616, 19.881], [3.505, 9.93, 21.606], [6.999, 5.938, 23.193], [8.747, 3.274, 22.091], [5.033, 3.704, 19.719], [2.965, 6.272, 14.176], [4.816, 5.912, 16.235], [8.004, 3.9, 14.569], [6.998, 0.688, 23.192], [8.748, 8.524, 22.089], [1.72, 0.781, 19.656], [1.746, 4.64, 23.565], [8.753, 9.897, 23.557], [3.762, 6.703, 18.697], [8.736, 2.283, 18.393], [1.748, 8.522, 22.089], [1.766, 8.774, 19.95], [10.051, 6.441, 18.531], [3.865, 1.281, 18.374], [5.247, 1.837, 23.619], [5.248, 3.276, 22.091], [5.252, 8.522, 22.09], [1.743, 7.083, 23.618], [7.0, 9.934, 21.608], [10.494, 5.936, 23.194], [7.228, 10.114, 19.405], [1.768, 3.483, 19.953], [1.75, 3.274, 22.089], [3.496, 5.936, 23.196], [2.099, 3.849, 15.146], [8.747, 1.837, 23.618], [7.0, 4.682, 21.61], [10.454, 10.13, 19.505], [4.617, 3.079, 16.084], [7.156, 5.696, 15.88], [3.072, 3.947, 17.798], [1.845, 0.935, 16.497], [4.551, 8.646, 15.556], [2.56, 9.105, 12.432], [10.11, 0.044, 16.051], [2.964, 4.082, 12.977], [6.727, 1.458, 18.555], [3.059, 4.982, 16.078], [1.978, 9.024, 15.025], [1.863, 6.291, 16.664], [3.022, 10.133, 15.952], [0.395, 7.257, 11.998], [0.636, 6.861, 14.649], [10.458, 3.199, 14.49], [8.951, 2.054, 16.247], [6.947, 3.57, 12.379], [6.546, 1.702, 15.131]]}, "structure_after_r2SCAN": {"cell_angstrom": [10.5, 10.5, 29.0], "elements": "Si O O O O Si Si O O O Si O Si O O Si Si O Si Si O O O O O O O Si O O Si O O O O O O O Si O Si Si O O Si O Si O O O O Si O O O O Si O O O Si O O Si O O Si O O Si Si Si O Hf Hf O O O O O O O O Hf O Hf O O O O O Hf O Hf O Hf O O O O O Hf Hf O O Hf Hf O O O O O Hf Hf O O O O Hf Hf O O O O Hf Hf O O O O Hf Hf O O Hf Hf O Hf Hf O O O Hf O Ca O O O O Ca Ca O Ti O O Ti O Ca Ca O Ca O", "tags": "000001011011011100101010101100101100001101100101011011011110000110100100221222121111112221212121122121112212111222111122122112111222222112212211111111111111111111", "positions_angstrom": [[2.89, 8.423, 5.952], [7.888, 6.806, 6.3], [8.286, 2.009, 7.278], [9.665, 8.575, 5.804], [4.387, 8.602, 5.376], [5.086, 2.365, 14.683], [6.776, 9.222, 8.833], [4.229, 3.81, 9.779], [2.308, 2.887, 11.333], [8.072, 8.752, 7.969], [9.45, 0.566, 12.517], [10.06, 5.097, 10.68], [1.938, 3.24, 7.019], [7.253, 0.089, 9.608], [0.264, 3.847, 17.745], [8.68, 5.773, 10.1], [1.843, 8.073, 8.493], [3.144, 2.26, 6.539], [9.797, 8.366, 11.292], [1.388, 6.0, 6.493], [5.991, 2.078, 10.71], [4.971, 0.527, 5.786], [9.914, 1.132, 13.918], [1.742, 9.541, 5.594], [7.454, 5.077, 10.805], [8.966, 5.626, 8.488], [8.766, 7.364, 10.588], [7.768, 3.034, 15.537], [0.643, 9.047, 7.951], [0.4, 2.81, 6.714], [0.379, 0.437, 10.024], [2.182, 4.626, 6.256], [4.284, 9.608, 10.435], [4.197, 1.01, 14.745], [7.006, 9.18, 5.541], [5.868, 2.868, 6.231], [1.496, 6.551, 8.025], [10.315, 5.756, 6.196], [2.725, 9.496, 10.786], [6.308, 8.189, 9.986], [8.16, 8.385, 6.375], [6.858, 0.729, 11.035], [5.038, 3.261, 13.354], [10.125, 0.452, 6.324], [8.85, 5.644, 6.864], [1.984, 0.235, 10.041], [0.329, 9.528, 6.414], [2.167, 8.147, 10.04], [4.987, 1.571, 8.29], [9.307, 9.403, 12.497], [2.152, 5.332, 10.781], [9.874, 1.693, 7.296], [10.243, 9.441, 10.188], [6.231, 10.056, 11.943], [2.157, 7.042, 5.516], [5.024, 7.791, 12.374], [5.458, 8.805, 11.221], [10.457, 1.15, 11.403], [0.724, 5.073, 13.073], [5.635, 9.435, 7.706], [4.702, 1.822, 6.697], [6.578, 3.609, 8.592], [3.113, 8.473, 7.568], [0.734, 5.688, 11.578], [8.033, 1.309, 12.009], [1.97, 3.516, 8.603], [2.585, 3.803, 10.087], [10.328, 1.296, 8.78], [8.047, 4.34, 6.4], [5.391, 2.783, 9.334], [7.188, 3.207, 7.122], [5.518, 9.542, 6.093], [3.653, 2.523, 21.635], [0.152, 1.053, 23.028], [1.721, 7.719, 18.2], [7.148, 2.522, 21.64], [5.397, 5.01, 23.405], [5.403, 7.451, 23.456], [5.452, 9.598, 19.498], [5.404, 10.26, 23.401], [8.207, 10.01, 17.452], [7.274, 3.852, 16.916], [8.909, 9.049, 19.747], [3.558, 10.416, 19.309], [9.201, 7.377, 15.748], [0.172, 5.066, 19.337], [10.649, 5.051, 21.448], [10.647, 7.774, 21.643], [0.157, 10.302, 21.444], [10.523, 1.398, 17.937], [1.905, 10.257, 23.399], [3.639, 8.243, 13.747], [3.65, 5.051, 21.45], [3.508, 5.238, 19.411], [10.65, 2.525, 21.642], [5.023, 7.85, 17.107], [3.307, 9.351, 17.548], [3.65, 7.772, 21.646], [8.898, 5.01, 23.404], [6.942, 7.476, 17.454], [7.154, 7.77, 21.637], [1.856, 2.486, 17.995], [8.891, 8.089, 17.55], [1.79, 6.339, 19.642], [1.904, 2.198, 23.452], [3.653, 1.052, 23.026], [5.391, 3.033, 17.867], [8.896, 7.455, 23.463], [0.311, 9.173, 17.668], [8.931, 1.162, 19.741], [9.004, 3.944, 19.726], [3.656, 10.297, 21.445], [7.151, 6.304, 23.032], [8.899, 3.64, 21.93], [5.186, 4.028, 19.58], [3.003, 6.453, 14.104], [4.952, 6.173, 16.065], [8.163, 4.133, 14.408], [7.149, 1.055, 23.031], [8.9, 8.89, 21.928], [1.873, 1.1, 19.489], [1.898, 5.007, 23.404], [8.904, 10.263, 23.396], [3.915, 7.006, 18.536], [8.883, 2.598, 18.25], [1.9, 8.888, 21.928], [1.915, 9.1, 19.791], [10.184, 6.754, 18.399], [4.027, 1.588, 18.23], [5.398, 2.203, 23.458], [5.399, 3.642, 21.93], [5.403, 8.888, 21.929], [1.894, 7.449, 23.458], [7.151, 10.3, 21.447], [10.646, 6.303, 23.034], [7.363, 10.436, 19.247], [1.914, 3.812, 19.794], [1.901, 3.64, 21.928], [3.647, 6.302, 23.035], [2.218, 4.052, 15.072], [8.898, 2.203, 23.457], [7.151, 5.048, 21.449], [10.603, 10.449, 19.351], [4.753, 3.337, 15.95], [7.296, 5.974, 15.665], [3.24, 4.24, 17.662], [1.971, 1.213, 16.355], [4.648, 8.891, 15.39], [2.576, 9.273, 12.364], [10.225, 0.256, 15.961], [3.077, 4.301, 12.882], [6.865, 1.768, 18.413], [3.168, 5.256, 15.922], [2.061, 9.263, 14.946], [1.978, 6.553, 16.552], [3.128, 10.402, 15.82], [0.417, 7.317, 11.946], [0.671, 7.016, 14.53], [10.621, 3.293, 14.354], [9.087, 2.32, 16.116], [7.052, 3.615, 12.302], [6.682, 1.97, 14.975]]}, "run_times": ["melt and quench of 2 cells with the learned potential PET-MAD, 64 runs (162 atoms): 3,599 to 6,695 s each on 4 vCPUs (AMD EPYC, Intel Xeon).", "r²SCAN relaxation, 128 runs (162 atoms): 122 to 796 s each on 16 vCPUs (AMD EPYC, Intel Xeon).", "HSE06 single point, 4 runs (162 atoms): 448 to 781 s each on 16 vCPUs (AMD EPYC, Intel Xeon)."]}